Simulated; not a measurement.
{"property": "how strain changes a point defect's energies", "host": "B20 CoSi", "formula": "CoSi", "defect": "Pt on a site of Co", "symbol": "Pt_Co", "method": "Plane-wave PAW DFT, in a supercell of 128 sites with 4×4×4 k-points, Methfessel–Paxton smearing of 0.2 eV and the defect's own symmetry, at 0 K and without vibrations, dispersion or spin–orbit coupling. It started on that site and was rattled and relaxed, and no other site was searched. PBEsol relaxed the atoms to 0.005 eV/Å without strain, and to 0.01 at each strain of the series. r²SCAN and RPBE each moved the atoms again, without strain. Each method has its own lattice and elastic constants, and its cutoff's middle is 390 eV in PBEsol, 570 eV in r²SCAN and 390 eV in RPBE. Each relaxed cell was searched for lower electronic states of that symmetry. A strained one starts from the unstrained structure and magnetic order, so another form may come lower under strain. Dipoles come from the stress less the perfect supercell's, averaged over the defect's own symmetry.", "known_error": "On about 4×4×4 k-points the main method (PBEsol, or RPBE in Fe, Co and Ni) missed 63 measured volumes of solutes and vacancies in elemental metals by just over 25% of their mean size on average, with every clear sign right, which narrowly fails a mark that was set beforehand. It was worst in iron and for both vacancies that were checked, whose contractions came out about twice the measured ones. No compound was checked. The series' departures from straight lines depend on the k-mesh, and are unsure.", "definitions": "Strain and stress are positive in tension. The conventional cell's a lies along x and its b in the plane of x and y, and tensors are listed as xx, yy, zz, yz, xz and xy. The elastic dipole is minus the formation energy's slope in the strain, with the atoms' chemical potentials fixed. The relaxation volume is that energy's slope in the pressure, where 1 Å³ is 6.24 meV/GPa. It's the crystal's change of volume at a fixed number of sites. An atom's listed neighbours are only its nearest, and may leave out bonds that are over about a tenth longer. Under biaxial strain the crystal is a film on the named plane with a free face, and under uniaxial stress a bar along the named direction with free sides, both by linear elasticity.", "notes": ["In PBEsol the program doubted the state or energy of the defect (carriers_across_gap).", "In r²SCAN the program doubted the state or energy of the defect (carriers_across_gap).", "In RPBE the program doubted the state or energy of the defect (carriers_across_gap)."], "host_crystal": {"space_group": "P2_13", "a_b_c_Å": {"PBEsol": [4.385, 4.385, 4.385], "r²SCAN": [4.382, 4.382, 4.382], "RPBE": [4.458, 4.458, 4.458]}, "volume_per_atom_Å3": {"PBEsol": 10.54, "r²SCAN": 10.52, "RPBE": 11.08}, "bulk_modulus_GPa": {"PBEsol": 241, "r²SCAN": 246, "RPBE": 208}, "elastic_constants_in_PBEsol_GPa": {"C11": 406, "C12": 159, "C44": 131}}, "structure_in_PBEsol": {"point_group_within_0.04_Å": "3", "in_words": "One Pt has 7 Si at 2.41 to 2.51 Å, and lies on a site of Co, which in the perfect crystal has 7 neighbours at a mean 2.35 Å.", "nearest_atoms_Å": ["Pt 0.00 0.00 0.00", "Si -1.39 -1.39 -1.39", "Si 0.08 0.90 -2.25", "Si 0.90 -2.25 0.08", "Si -2.25 0.08 0.90", "Si 2.33 0.05 0.92", "Si 0.05 0.92 2.33", "Si 0.92 2.33 0.05"]}, "Bader_charges_and_volumes_in_PBEsol": "Pt -1.64 e and 17.8 Å³; the perfect host's Co -0.54 e and 11.1 Å³; the perfect host's Si +0.54 e and 10.0 Å³", "elastic_dipole_eV": {"PBEsol": [10.6, 10.6, 10.6, 0.7, 0.7, 0.7], "r²SCAN": [11.2, 11.2, 11.2, 0.7, 0.7, 0.7], "RPBE": [9.4, 9.4, 9.4, 0.6, 0.6, 0.6]}, "relaxation_volume_Å3": {"PBEsol": 7.0, "r²SCAN": 7.3, "RPBE": 7.3}, "slopes_of_the_formation_energy": {"meV_per_%_of_biaxial_strain": {"(0 0 1)": {"PBEsol": -129, "r²SCAN": -138, "RPBE": -114}}, "meV_per_%_of_strain_under_uniaxial_stress": {"[1 0 0]": {"PBEsol": -46, "r²SCAN": -50, "RPBE": -41}}}, "agreement_of_the_methods": "Each of the defect's volumes and slopes has 3 methods. Of the 3 that aren't close to zero, they agree on every sign, and their range is a median 18% of the largest size.", "series_in_PBEsol": {"hydrostatic_pressure": {"volume_change_%": [-1.5, 0.0, 1.5], "pressure_GPa": [3.76, 0.0, -3.48], "defect": {"change_in_formation_energy_meV": [164, 0, -155], "mean_distance_from_Pt_to_its_7_nearest_Si_Å": [2.445, 2.456, 2.468]}}, "biaxial_strain_on_(0 0 1)": {"strain_%": [-2.0, -1.0, 0.0, 1.0, 2.0], "stress_GPa": [-9.63, -4.6, 0.0, 4.21, 8.05], "volume_change_per_unit_strain": 1.22, "defect": {"change_in_formation_energy_meV": [278, 134, 0, -124, -240], "mean_distance_from_Pt_to_its_7_nearest_Si_Å": [2.437, 2.447, 2.456, 2.467, 2.477]}}, "uniaxial_stress_along_[1 0 0]": {"strain_%": [-1.0, 0.0, 1.0], "stress_GPa": [-3.31, 0.0, 3.02], "volume_change_per_unit_strain": 0.44, "defect": {"change_in_formation_energy_meV": [48, 0, -45], "mean_distance_from_Pt_to_its_7_nearest_Si_Å": [2.453, 2.456, 2.46]}}}, "run_times": ["PBEsol relaxation, in the DFT code (128 atoms): 21 s on 32 vCPUs (AMD EPYC).", "PBEsol relaxation and search for lower states of the perfect supercell, in the DFT code (128 atoms): 75 s on 32 vCPUs (AMD EPYC).", "PBEsol relaxation and search for lower states, in the DFT code (128 atoms): 227 s on 32 vCPUs (Intel Xeon).", "PBEsol relaxations and searches for lower states under strain of the perfect supercell, in the DFT code, 3 runs (128 atoms): 165 to 366 s each on 32 vCPUs (AMD EPYC).", "PBEsol relaxations and searches for lower states under strain, in the DFT code, 3 runs (128 atoms): 551 to 2,361 s each on 32 vCPUs (Intel Xeon).", "r²SCAN relaxation and search for lower states of the perfect supercell, in the DFT code (128 atoms): 139 s on 32 vCPUs (AMD EPYC).", "r²SCAN relaxation and search for lower states, in the DFT code (128 atoms): 1,234 s on 32 vCPUs (Intel Xeon).", "RPBE relaxation and search for lower states of the perfect supercell, in the DFT code (128 atoms): 73 s on 32 vCPUs (AMD EPYC).", "RPBE relaxation and search for lower states, in the DFT code (128 atoms): 164 s on 32 vCPUs (AMD EPYC)."]}